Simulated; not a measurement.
{"molecule": "Mg(NMe2)(OH)", "what": "The cross section and rate for the ionisation of (dimethylamido)(hydroxo)magnesium by electrons, with its polarisability, in the gas", "formula": "C2H7MgNO", "ligands": {"NMe2": "dimethylamido", "OH": "hydroxo"}, "about": "Each species is calculated as one molecule in vacuum, in its lowest form found. Molecules are chosen to fill series, and some have never been made.", "series": ["The ions of M(NMe2)(OH), in the gas", "The ions of Mg(OH)X, in the gas", "The ions of Mg(NMe2)X, in the gas", "The ions of Mg(NMe2)₂₋ₙ(OH)ₙ, in the gas"], "method": {"structure": "The lowest form found of the neutral, a singlet, from starts that the learned potential OrbMol-v2 proposed. It was relaxed in ωB97X-D3(BJ), in PySCF.", "cross_section": "The binary-encounter-Bethe (BEB) model of Kim and Rudd (Phys. Rev. A 50, 3954), a formula with no fitted constant, on the binding and kinetic energies of Hartree–Fock orbitals from PySCF 2.15.1. Those are in def2-TZVP. The level with the largest share (100%) of the orbital that ωB97X-D3(BJ)'s ion lacks is moved to ωB97M-V's vertical ionisation energy, as is any that lies above that, and the others keep Hartree–Fock's energies, which are often too deep. The rates depend strongly on those levels, so they're rougher than the peak. It's the total over all the ions that a collision gives, but leaves out excitation followed by autoionisation. Orbitals of like energies are listed together. Atoms beyond Ne have that basis uncontracted, and SBKJC core potentials, after Huo and Kim (Chem. Phys. Lett. 319, 576). Ionisation from those cores is left out.", "on_G₀W₀'s_levels": "The same sum, on ωB97X-D3(BJ)'s orbitals in that basis, with their binding energies from PySCF's G₀W₀ (density-fitted, by analytic continuation), and with no level moved. Each estimates a band of the photoelectron spectrum, without spin–orbit coupling, though beyond about 20 eV a real band often breaks up into satellites. Levels that DFT puts deeper than 40 eV only keep DFT's energies, and are marked so. A level's make-up is Löwdin's, in the free atoms' orbitals.", "dipole_and_polarisability": "ωB97M-V without its VV10 term, in PySCF, with all electrons in x2c-TZVPPall and diffuse functions. The polarisability is the electronic part alone, from the dipole in small static fields."}, "checks_against_measurements": ["On 13 measured peak cross sections of main-group molecules (etchants, CO2 and halides of Si, Ga, Ge and Sn), BEB on Hartree–Fock's levels is off by a mean of 1.54 Å² (20.6%), and it misses the limits that were set beforehand (20% in values, 50% in their differences, and 85% of those with the right sign). Its mean signed error is -9.8%, and its largest is 3.71 Å². Its differences between related molecules are 38% off, and 10 of the 11 that are clearly not zero have the right sign. On those 13, BEB on G₀W₀'s levels is off by 22.7%, and misses the limits too. On 7 more (alcohols, oxides of nitrogen and C2H2), which are too few to judge, the two are off by 12.5% and 20.6%, or 16.1% and 19.5% with a rough value for SiMe4.", "The rates, and the cross sections away from the peak, aren't checked.", "On 240 measured photoelectron bands up to 20 eV, of 50 small closed-shell molecules with no metal (matched in order), G₀W₀ is off by a mean of 0.24 eV (1.6%) and at most 1.0 eV, which passes the limit of 3% that was set beforehand. On 58 measured first bands of closed shells, many with heavy atoms, G₀W₀ is off by a mean of 0.15 eV (1.3%) and at most 0.5 eV, which passes the limit of 3% that was set beforehand. Radicals' aren't checked.", "On 16 measured polarisabilities (of hydrides, halides, three metallocenes and OsO4), ωB97M-V is off by a mean of 0.31 Å³ (3.6%), which passes the limit of 6% that was set beforehand, as do its trends. It had no case like this one, so this counts as unchecked."], "vertical_ionisation_energy_eV": {"ωB97M-V": 7.58, "PBE0-D3(BJ)": 7.44, "r²SCAN-D4": 7.35, "B2GP-PLYP-D3(BJ)": 7.57, "CCSD(T)": 7.66}, "Hartree–Fock_orbitals_[binding_eV,kinetic_eV,electrons]": [[8.5, 38.8, 2, "moved to the ionisation energy"], [11.7, 38.4, 2], [12.1, 55.3, 4], [13.3, 34.4, 2], [14.1, 27.4, 2], [15.6, 33.4, 2], [16.2, 25.7, 2], [16.5, 28.3, 2], [17.2, 48.8, 2], [21.9, 38.8, 2], [25.2, 36.5, 2], [31.2, 45.9, 2], [33.7, 72.7, 2], [305.6, 436.0, 4], [421.6, 601.9, 2], [557.5, 794.4, 2]], "BEB_cross_section_Å²": {"8 eV": 0.0928, "10 eV": 0.555, "12 eV": 0.991, "15 eV": 2.23, "20 eV": 4.87, "30 eV": 8.7, "50 eV": 11.9, "70 eV": 12.6, "100 eV": 12.2, "200 eV": 9.74, "500 eV": 5.73, "1000 eV": 3.47}, "its_peak": {"eV": 74, "Å²": 12.6}, "BEB_rate_coefficient_for_Maxwellian_electrons_m³_per_s": {"kT = 2 eV": {"value": 6.3e-16, "with_the_methods'_highest_and_lowest_ionisation_energies": [6e-16, 7.2e-16]}, "kT = 3 eV": {"value": 3.7e-15, "with_the_methods'_highest_and_lowest_ionisation_energies": [3.6e-15, 4e-15]}, "kT = 5 eV": {"value": 1.9e-14, "with_the_methods'_highest_and_lowest_ionisation_energies": [1.9e-14, 2e-14]}, "kT = 10 eV": {"value": 9.1e-14, "with_the_methods'_highest_and_lowest_ionisation_energies": [9e-14, 9.3e-14]}}, "on_G₀W₀'s_levels": {"G₀W₀_levels_[binding_eV,kinetic_eV,electrons,make-up]": [[7.8, 39.6, 2, "76% N 2p"], [10.9, 55.7, 4, "96% O 2p"], [11.0, 39.7, 2, "51% N 2p"], [12.7, 34.8, 2, "51% C 2p, 32% H 1s"], [13.4, 28.0, 2, "59% C 2p, 38% H 1s"], [14.6, 34.6, 2, "49% C 2p, 28% N 2p"], [15.0, 25.9, 2, "54% C 2p, 27% H 1s"], [15.6, 35.1, 2, "36% C 2p, 24% O 2p"], [16.1, 43.5, 2, "52% O 2p"], [19.6, 40.0, 2, "31% H 1s, 25% C 2p"], [22.5, 37.7, 2, "48% C 2s, 33% H 1s"], [26.7, 46.5, 2, "42% N 2s, 29% C 2s"], [29.2, 73.4, 2, "78% O 2s"], [279.6, 435.5, 4, "99% C 1s", "DFT's"], [390.6, 601.4, 2, "100% N 1s", "DFT's"], [521.1, 793.9, 2, "100% O 1s", "DFT's"]], "BEB_cross_section_Å²": {"8 eV": 0.0398, "10 eV": 0.466, "12 eV": 1.11, "15 eV": 2.61, "20 eV": 5.65, "30 eV": 9.83, "50 eV": 13.2, "70 eV": 13.8, "100 eV": 13.4, "200 eV": 10.6, "500 eV": 6.2, "1000 eV": 3.75}, "its_peak": {"eV": 72, "Å²": 13.8}, "BEB_rate_coefficient_for_Maxwellian_electrons_m³_per_s": {"kT = 2 eV": 6.4e-16, "kT = 3 eV": 4e-15, "kT = 5 eV": 2.2e-14, "kT = 10 eV": 1e-13}, "agreement": "Its first level, at 7.80 eV, is 3% above ωB97M-V's vertical ionisation energy. Its peak is 10% above that on Hartree–Fock's levels, and its rate at kT = 3 eV is 9% above theirs."}, "in_ωB97M-V": {"dipole_moment_D": 0.44, "mean_polarisability_Å³": 9.26}, "atoms_in_ωB97X-D3(BJ)_Å": "Mg 0.000 0.000 0.000; C -2.373 0.296 1.750; N -1.213 -0.480 1.369; C -1.109 -1.674 2.178; H -2.462 1.204 1.142; H -3.312 -0.270 1.625; H -2.333 0.615 2.805; H -1.014 -1.443 3.253; H -0.233 -2.271 1.900; H -1.992 -2.328 2.073; O 1.115 0.429 -1.302; H 1.792 0.753 -1.880", "run_times": ["ωB97X-D3(BJ) relaxations of a neutral species, with its vibrations, and its single points in four functionals and with spin–orbit coupling, and its ions at that structure, its Hartree–Fock orbitals and its dipole in small fields, in PySCF (12 atoms): 822 s on 4 vCPUs (AMD EPYC).", "ωB97X-D3(BJ) single points of a neutral and its cation, with the neutral's Hartree–Fock orbitals and G0W0 levels, in PySCF (12 atoms): 42 s on 4 vCPUs (AMD EPYC)."]}